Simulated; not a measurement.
{"formula": "GeSb2Te4", "space_group": "R-3m", "property": "a calculation that gave no result", "of": {"calculation": "the electrons' response", "settings": {"functional": "hse06"}}, "method": {"name": "the electrons' response in HSE06, for the crystal as relaxed in r²SCAN+rVV10", "program": "dft"}, "notes": ["The remaining notes are on the crystal's structure and ground state.", "Without spin–orbit coupling, a narrow gap in r²SCAN+rVV10 of a compound of Sb, Te, Hg or Tl can be too wide as well as too narrow.", "With spin–orbit coupling a gap in r²SCAN+rVV10 is usually too narrow, so it needn't be nearer the real one than the gap without."], "structure": {"cell": {"a": 4.26, "c": 41.376}, "sites": [["Ge", "3a", 0, 0, 0], ["Sb", "6c", 0, 0, 0.4224], ["Te", "6c", 0, 0, 0.1302], ["Te", "6c", 0, 0, 0.2928]], "relaxed_in": "r²SCAN+rVV10", "starting_structure": "a calculated one from the Alexandria database"}, "ground_state": {"method": "r²SCAN+rVV10", "program": "dft", "energy_above_hull_meV_per_atom": 8, "magnetic_order": "none"}, "notes_on_the_results": {"notes": ["It was stopped before it finished."]}, "run_times": {"this_calculation": ["HSE06 single point (7 atoms, 49 k-points): 62 s on 16 vCPUs (AMD EPYC).", "HSE06 DFPT permittivity and Born charges with their ground state (7 atoms, 49 k-points): 12 min on 16 vCPUs (AMD EPYC).", "HSE06 DFPT permittivity and Born charges with their ground state, unfinished (7 atoms, 128 k-points): 5.0 h on 16 vCPUs (AMD EPYC).", "Together these used 84 vCPU-hours."]}}